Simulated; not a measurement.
{"material": "Pnnm CuSe₂(001) on Pmmn Ag₃Sn(100)", "family": "joints between two conductors", "design": {"substrate": "Ag3Sn", "film": "CuSe2", "fit": 1}, "method": "One abrupt interface between two stoichiometric slabs in vacuum, at 0 K, with the film strained to the substrate. Indices are on the axes of each space group's standard setting. Each crystal was relaxed beforehand in r²SCAN+rVV10 in VASP. The learned potential PET-MAD ranked its faces and endings, and with D3 chose the arrangement, and but for magnetic metals and some other magnets set the film's thinning and inner displacements and each slab's far face, which DFT holds as they are. r²SCAN+rVV10 in our DFT code (PAW, 480 eV, dipole correction) relaxed up to 6 Å on each side of the interface, and the same atoms of each slab alone, for up to three pairs of endings. The values are those of the pair with the highest work of separation less the cost of its two cuts, which is the potential's less what the bare slabs gain in DFT.", "check_against_measurements": {"summary": "The works were compared with published values for 30 pairs. The 6 pairs of solid elements, whose values rest on estimated surface energies, were 0.27 J/m² off (root mean square), but the 24 of a metal on a carbide, nitride or boride, mostly measured as liquid drops and then raised by 28% (the median by which the solid metals' calculated surface energies exceed their liquids' measured surface tensions), were 1.3 J/m² too high on average, and their differences hardly beat predicting none (1.15 against 1.26 J/m²). The work functions of 41 faces, nearly all of elements, were 0.31 eV off, and 0.11 eV too low on average. Works between other compounds, and the distance, are unchecked. About a fifth of the library was added after this comparison: most of its magnets, ordered alloys and semimetals, every crystal of over 24 atoms, and those with Pr, Nd or a noble gas.", "properties": {"work of separation": {"bar": "missed, with an error in a change of 1.18 J/m², against a bar of 0.45 and 1.44 for predicting no change", "least_change_taken_as_resolved": "1.45 J/m²"}, "contact potential": {"bar": "missed, with an error in a change of 0.41 eV, against a bar of 0.30 and 0.82 for predicting no change", "least_change_taken_as_resolved": "0.45 eV"}}}, "warnings": ["Nothing tests how far the two crystals would react in time, or whether this interface could be grown. Other faces, endings or oxygen contents can give very different values."], "substrate": {"formula": "Ag3Sn", "space_group": "Pmmn", "lattice_lengths_A": [4.764, 6.022, 5.165], "face": "(100)", "cells_in_the_ending": 1, "outer_planes_before_relaxing": "Ag₃Sn, Ag₃Sn at 2.4 Å", "on_the_relaxed_bare_face": "each element's outermost atom lies at a depth of 0.0 Å for Sn and 0.1 Å for Ag", "bare_work_function_eV": 4.62}, "film": {"formula": "CuSe2", "space_group": "Pnnm", "lattice_lengths_A": [5.006, 6.195, 3.737], "face": "(001)", "cells_in_the_ending": 1, "outer_planes_before_relaxing": "CuSe₂, CuSe₂ at 1.9 Å", "on_the_relaxed_bare_face": "each element's outermost atom lies at a depth of 0.0 Å for Se and 0.5 Å for Cu", "note": "The lattice lengths are the unstrained crystal's, and the bare levels the strained film's.", "bare_work_function_eV": 5.29}, "fit": "1 cell of CuSe₂(001) on 1 of Ag₃Sn(100), with [100] along [001], in 31.1 Å² and 41 atoms; the film is strained by +3.2% and −2.8% in the plane and +0.3% along its normal", "values": {"work_of_separation_J_per_m2": 1.08, "shortest_distance_across_A": 2.62, "contact_potential_eV": 0.68}, "standard_errors": {}, "definitions": {"work_of_separation_J_per_m2": "The energy to part the interface into two relaxed slabs, with the film still strained.", "shortest_distance_across_A": "The shortest distance between an atom of the substrate and one of the film.", "contact_potential_eV": "The film's work function less the substrate's, on the bare faces that join."}, "search": ["the learned potential PET-MAD, with D3's dispersion, relaxed 32 placings, and has a work of separation of 1.21 J/m² for this one", "Ag₃Sn ends, before relaxing and in one cell of its face, in Ag₃Sn, Ag₃Sn at 2.4 Å", "CuSe₂ ends, before relaxing and in one cell of its face, in CuSe₂, CuSe₂ at 1.9 Å"], "other_endings": [], "bonding": "shortest distance across 2.62 Å (Se–Ag, the film's atom first); contacts within 1.17 times their covalent radii and 0.7 Å of both atoms' shortest: Se–Ag 6.4 per nm² at 2.62–2.64 Å, Cu–Sn 3.2 per nm² at 2.83 Å, Cu–Ag 3.2 per nm² at 2.86 Å", "structure": {"cell_A": [[5.165, 0.0, 0.0], [0.0, 6.022, 0.0], [0.0, 0.0, 38.4]], "symbols": "Ag Ag Ag Sn Ag Ag Ag Sn Ag Ag Ag Sn Ag Ag Ag Sn Ag Ag Ag Sn Cu Se Se Cu Se Se Cu Se Se Cu Se Se Cu Se Se Cu Se Se Cu Se Se", "substrate_atoms": 20, "positions_from_the_learned_potential_A": [[0.9, 3.01, 7.74], [3.45, 4.54, 7.76], [3.45, 1.49, 7.76], [0.9, 0.0, 7.5], [4.31, 0.0, 10.11], [1.71, 4.56, 10.1], [1.71, 1.46, 10.1], [4.27, 3.01, 10.12], [0.89, 3.01, 12.51], [3.42, 4.52, 12.51], [3.42, 1.51, 12.51], [0.87, 0.0, 12.51], [4.28, 0.02, 14.86], [1.7, 4.55, 14.88], [1.73, 1.46, 14.92], [4.27, 2.99, 14.89], [0.82, 3.03, 17.15], [3.46, 4.54, 17.13], [3.45, 1.45, 17.33], [0.87, 0.02, 17.46], [2.53, 0.35, 30.39], [1.67, 2.57, 30.9], [3.39, 4.16, 30.9], [5.12, 3.36, 29.16], [4.22, 1.11, 28.92], [0.84, 5.61, 28.93], [2.53, 0.35, 27.11], [1.6, 2.66, 27.14], [3.46, 4.07, 27.14], [5.11, 3.36, 25.26], [4.18, 1.07, 25.27], [0.88, 5.65, 25.27], [2.54, 0.35, 23.39], [1.6, 2.64, 23.4], [3.46, 4.08, 23.42], [5.13, 3.35, 21.53], [4.2, 1.08, 21.5], [0.87, 5.63, 21.52], [2.51, 0.34, 19.8], [1.64, 2.58, 19.61], [3.48, 4.15, 19.72]], "relaxed_positions_A": [[0.9, 3.01, 7.74], [3.45, 4.54, 7.76], [3.45, 1.49, 7.76], [0.9, 0.0, 7.5], [4.31, 0.0, 10.11], [1.71, 4.56, 10.1], [1.71, 1.46, 10.1], [4.27, 3.01, 10.12], [0.89, 3.01, 12.51], [3.42, 4.52, 12.51], [3.42, 1.51, 12.51], [0.87, 0.0, 12.51], [4.28, 0.0, 14.86], [1.71, 4.56, 14.92], [1.74, 1.47, 14.94], [4.28, 3.0, 14.9], [0.85, 3.04, 17.19], [3.5, 4.54, 17.18], [3.52, 1.43, 17.31], [0.92, 0.03, 17.42], [2.52, 0.33, 30.4], [1.65, 2.54, 30.9], [3.37, 4.13, 30.9], [5.1, 3.34, 29.17], [4.2, 1.09, 28.93], [0.83, 5.59, 28.93], [2.51, 0.33, 27.12], [1.58, 2.63, 27.15], [3.45, 4.04, 27.15], [5.1, 3.33, 25.27], [4.17, 1.04, 25.27], [0.86, 5.63, 25.27], [2.52, 0.32, 23.38], [1.58, 2.63, 23.43], [3.45, 4.04, 23.43], [5.11, 3.32, 21.52], [4.15, 1.04, 21.52], [0.86, 5.62, 21.54], [2.5, 0.33, 19.75], [1.6, 2.58, 19.68], [3.45, 4.11, 19.76]], "largest_force_eV_per_A": 0.016}, "run_times": ["structure search with the learned potential PET-MAD and D3 (41 atoms): 120 s on 16 vCPUs (AMD EPYC).", "r²SCAN+rVV10 relaxation of a slab in our DFT code, 3 runs (20 to 41 atoms): 29 to 80 s each on 16 vCPUs (AMD EPYC).", "r²SCAN+rVV10 single point of a slab in our DFT code, 3 runs (20 to 41 atoms): 16 to 67 s each on 16 vCPUs (AMD EPYC)."]}